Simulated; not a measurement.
{"step": "Ta(CH3O)5(NH2)* → Ta(CH3O)4(NH2)* + CH3O*", "face": "ε-TaN(10-11)", "about": "Part of a network of reactions for the thermal atomic layer deposition of TaN on itself. The slab was cut from the crystal at rev-vdW-DF2's lattice (a = 5.210, c = 2.913 Å), and is 9.2 Å thick, with its lowest 58% of atoms held and N outermost. In rev-vdW-DF2 it had the lowest surface energy of 12 endings with the film's own formula, of 4 low-index faces that aren't polar, each in its smallest cell. In rev-vdW-DF2's tests of this slab with Cl, CO and an adatom, a finer k-mesh than the energies' moved an energy of adsorption by up to 0.02 eV (0.7%), a wider cell (where the site was the same) by 0.006 eV (0.3%), and more held layers by 0.03 eV (1.1%), where the percentages are of those energies' mean size. Vibrations are taken on a rigid slab, so by the reduced mass the stretch of a bond to one of its N, other than H's, can be a quarter or more too low. The film is taken to be this form of the crystal, though it may grow in another, or be amorphous.", "method": "Plane-wave PAW DFT in our DFT code. rev-vdW-DF2 made the structures and vibrations, from starts that learned potentials proposed, and r²SCAN+rVV10, optB88-vdW and RPBE are single points on those structures. optB88-vdW is close kin to rev-vdW-DF2, so their agreement shows little, and RPBE has no dispersion, so it binds large fragments too weakly. A star marks what is adsorbed. Each fragment is alone in its cell on a clean face, where a film that grows is crowded and rough. Energies are electronic, with no zero-point energy unless they say so. The slab is Ta84N84, with its lowest 98 atoms held, in a cell of 1.96 nm² by 27.5 Å, with a dipole correction. Its k-mesh is 2×2 shifted for structures and 2×2 shifted for energies, which are extrapolated from a Gaussian smearing of 0.2 eV. Each energy had a search for lower electronic states. rev-vdW-DF2's also tested for a magnet, and the other methods have spin only where it found one. Wavenumbers are with the slab held still, so by the reduced mass the stretch of a bond to one of its atoms is too low, by up to about half where that atom is much the lighter. Reactants and products are each at their lowest found, and apart, from runs that aren't among those timed here. Atoms count as bonded within 1.22 times the sum of their covalent radii plus 0.1 Å, and hollows of different stacking aren't told apart.", "search": "The learned potential PET-MAD began 18 scans and 40 guesses with the bonds half made, and refined the lowest, which it also tried at 24 other places. Another learned potential climbed from 32 copies of the lowest tops. DFT tried 4 of the lowest paths, and a lower one may exist. Moves between sites and conformers are taken to be faster than the step. One calculator jumped between all these structures, which is the likely cause of any warning on its trajectory's energy.", "known_errors": ["Against 15 barriers of small molecules on Ru, Rh, Ir and NiAl, derived from measurements (three are those of functionals that match molecular beams, one of them RPBE), the mean absolute error was 0.41 eV (46% of the mean size) in rev-vdW-DF2, 0.50 (55%) in r²SCAN+rVV10, 0.35 (39%) in optB88-vdW and 0.16 (18%) in RPBE. On average rev-vdW-DF2 put the 7 from the gas 0.56 eV (77%) too low, the 5 splittings on the surface 0.29 eV (31%) too low and the 3 recombinations 0.28 eV (22%) too high. In rev-vdW-DF2, 29 differences between them of over 0.2 eV (0.87 on average) were 58% off, and 86% had the right sign. So rev-vdW-DF2 missed our pass mark (0.2 eV and 25%, with differences under 50% off and 85% right in sign). RPBE met it. Trends between faces are barely tested. No measured case had a halogen, a precursor or a large ligand, or was on Mo or a silicide.", "In all 26 whole reactions that were checked against tabulated enthalpies (of metal halides, carbonyls and RuO₄), all four methods put the way from the gaseous precursor to the film too far uphill, by a mean 1.6 to 1.9 eV a molecule (47% to 57% of the mean size). Their spread doesn't show this error, and how it's shared among the steps is unknown.", "A random 162 steps were searched again on PET-MAD alone, about three times as hard and from another seed. In rev-vdW-DF2 its top was over 0.1 eV lower (about 14% of a typical barrier) in 24, and that much higher in 11. Only 10 of the lower ones were converged saddles that lead to the products, and those were at most 0.5 eV lower.", "As a test of the program alone, VASP made r²SCAN+rVV10 single points on the same structures for 1099 steps of smaller fragments without spin. Its barriers differed from our DFT code's by a mean 0.004 eV (0.6% of their mean size), and by at most 0.03."], "outcome": "In DFT a rough band between a minimum of the reactants and one of the products showed no saddle above both, so the top is the highest minimum on it.", "top_above_the_reactants_eV": {"rev-vdW-DF2": -0.02, "r²SCAN+rVV10": 0.03, "optB88-vdW": 0.05, "RPBE": 0.16, "range": "0.18 eV, of values near zero (0.07 eV without RPBE)"}, "reaction_energy_eV": {"rev-vdW-DF2": -2.09, "r²SCAN+rVV10": -2.07, "optB88-vdW": -2.03, "RPBE": -2.01, "range": "0.08 eV, 4% of their mean size (0.06 eV without RPBE)", "signs": "agree"}, "rates": {"about": "By transition-state theory, at kT/h over the highest in free energy of the top and the two sides, with no tunnelling, diffusion or count of equivalent paths. Where two fragments meet, a constant is per site, and is to be multiplied by both coverages. The adsorbate's atoms vibrate harmonically on a rigid slab, with imaginary modes and those under 50 cm⁻¹ raised to that, which understates the entropy of what is loosely bound.", "°C": [200, 300, 400], "forward": "In every method its free energy only falls, so it's at the theory's ceiling of kT/h, about 1e13 per s.", "backward": {"rev-vdW-DF2_zero_point_change_to_the_top_eV": -0.05, "rev-vdW-DF2_prefactor_over_the_top_at_300_°C_per_s": "4.7e+12", "log10_rate_constant_per_s": {"rev-vdW-DF2": [-11.3, -7.3, -4.4], "r²SCAN+rVV10": [-11.1, -7.1, -4.3], "optB88-vdW": [-10.7, -6.8, -4.0], "RPBE": [-10.4, -6.6, -3.9], "range": [0.9, 0.7, 0.5], "range_without_RPBE": [0.6, 0.5, 0.4]}}}, "in_rev-vdW-DF2": {"apart": {"Ta(CH3O)5(NH2)*": "Ta to 3 Ta; O to 1 Ta (×2); O to 2 Ta; N to 1 Ta", "Ta(CH3O)4(NH2)*": "Ta to 2 N and 4 Ta; O to 2 Ta; O to 1 Ta (×2); N to 1 Ta", "CH3O*": "O to 2 Ta"}, "along_the_path": {"before": {"eV_against_the_top_on_the_structures_mesh": 0.0, "parting_Ta1–O26_Å": 2.84, "bonded": "Ta to 2 N and 3 Ta; O to 1 Ta (×2); C to 1 Ta (×2); H to 1 Ta (×2); O to 2 Ta; N to 1 Ta"}, "top": {"eV_against_the_top_on_the_structures_mesh": 0.0, "parting_Ta1–O26_Å": 2.84, "bonded": "Ta to 2 N and 3 Ta; O to 1 Ta (×2); C to 1 Ta (×2); H to 1 Ta (×2); O to 2 Ta; N to 1 Ta"}, "after": {"eV_against_the_top_on_the_structures_mesh": -0.63, "parting_Ta1–O26_Å": 4.21, "bonded": "Ta to 2 N and 3 Ta; O to 1 Ta (×2); H to 1 Ta; O to 2 Ta; N to 1 Ta"}}, "at_the_top": {"bonds_to_the_slab_Å": {"Ta1–N(s)": [2.12, 2.54], "Ta1–Ta(s)": [3.19, 3.2, 3.34], "O11–Ta(s)": [2.2], "C12–Ta(s)": [2.7], "H13–Ta(s)": [2.19], "O21–Ta(s)": [2.33], "C22–Ta(s)": [2.63], "H25–Ta(s)": [2.27], "O26–Ta(s)": [2.08, 2.27], "N27–Ta(s)": [2.11]}, "own_bonds_Å": {"Ta1–O6": 1.98, "C2–O6": 1.41, "Ta1–O11": 2.13, "C7–O11": 1.42, "C12–H13": 1.15, "Ta1–O16": 2.02, "C12–O16": 1.38, "Ta1–O21": 2.12, "C17–O21": 1.43, "C22–O26": 1.41, "Ta1–N27": 2.2}, "bader_charge_e": -0.99, "bader_charges_e": {"Ta1": 2.64, "C2": 0.55, "O6": -1.1, "C7": 0.48, "O11": -1.16, "C12": 0.53, "O16": -1.11, "C17": 0.46, "O21": -1.15, "C22": 0.49, "O26": -1.19, "N27": -1.25}, "work_function_eV": {"clean": 4.27, "with_it": 3.65}, "d_band_centre_of_the_bonded_atoms_when_clean_eV": 0.89, "largest_move_of_a_slab_atom_Å": 0.17, "wavenumbers_cm-1": "23 56 75 80 87 100 112 119 123 130 132 151 161 164 176 177 212 216 232 248 251 271 284 321 323 333 345 371 392 405 419 434 441 451 479 518 547 722 794 998 1007 1031 1052 1071 1101 1102 1127 1128 1129 1131 1137 1139 1143 1148 1344 1351 1392 1400 1414 1418 1418 1428 1431 1433 1438 1446 1454 1487 1500 1501 2489 2575 2657 2876 2878 2889 2913 2929 2933 2943 2952 2960 2987 3002 3006 3375 3447", "structure_Å": "Ta1 0.00 0.00 1.48; C2 -0.10 -0.26 4.60; H3 0.28 0.35 5.45; H4 0.38 -1.25 4.64; H5 -1.18 -0.42 4.74; O6 0.19 0.42 3.40; C7 2.98 -0.97 2.27; H8 3.70 -0.17 2.00; H9 3.51 -1.94 2.22; H10 2.63 -0.80 3.30; O11 1.87 -1.00 1.39; C12 -0.86 -2.93 2.09; H13 -1.66 -3.14 1.31; H14 -1.17 -3.56 2.95; H15 0.14 -3.34 1.76; O16 -0.80 -1.60 2.43; C17 -1.77 2.46 2.49; H18 -1.35 2.08 3.43; H19 -1.49 3.52 2.36; H20 -2.87 2.40 2.50; O21 -1.27 1.69 1.39; C22 -3.48 -0.81 1.73; H23 -3.12 -0.35 2.66; H24 -3.56 -1.91 1.84; H25 -4.54 -0.44 1.59; O26 -2.67 -0.44 0.63; N27 1.44 1.66 1.55; H28 1.04 2.40 2.14; H29 2.33 1.41 1.99; Ta(s) -1.46 -0.73 -1.27; Ta(s) 1.86 -1.23 -0.80; N(s) -0.33 1.05 -0.81; Ta(s) 1.60 2.17 -0.49; N(s) -0.05 -1.50 -0.01; Ta(s) -0.52 -3.42 -0.54; Ta(s) -1.81 2.50 -0.73; Ta(s) -4.22 0.33 -0.52"}}, "notes": ["Whatever has over nine atoms other than H is in a wider cell than the rest. Each energy is taken against its own cell's clean slab.", "Another path has a saddle in rev-vdW-DF2, at +0.31 eV from this top."], "run_times": ["a search for a fragment's poses with the learned potential PET-MAD (197 atoms): 3,407 s on 16 vCPUs (Intel Xeon).", "a search for a step's saddles with the learned potential PET-MAD (197 atoms): 2,904 s on 16 vCPUs (AMD EPYC).", "a run of our DFT code that needed more memory, 3 runs (168 to 197 atoms): 312 to 8,142 s each on 16 vCPUs (AMD EPYC, Intel Xeon).", "rev-vdW-DF2 search for a saddle and its ends in our DFT code, with the learned potential PET-MAD choosing the steps (197 atoms): 10,536 s on 32 vCPUs (Intel Xeon).", "rev-vdW-DF2 relaxation of a slab in our DFT code (168 atoms): 202 s on 16 vCPUs (Intel Xeon).", "rev-vdW-DF2 single point on a slab in our DFT code, with a search for lower electronic states, 2 runs (168 to 197 atoms): 656 to 890 s each on 32 vCPUs (AMD EPYC).", "r²SCAN+rVV10 single point on a slab in our DFT code, with a search for lower electronic states, 2 runs (168 to 197 atoms): 1,000 to 2,332 s each on 16 vCPUs (Intel Xeon).", "optB88-vdW single point on a slab in our DFT code, with a search for lower electronic states, 2 runs (168 to 197 atoms): 471 to 496 s each on 16 vCPUs (Intel Xeon).", "RPBE single point on a slab in our DFT code, with a search for lower electronic states, 2 runs (168 to 197 atoms): 231 to 431 s each on 16 vCPUs (AMD EPYC, Intel Xeon).", "rev-vdW-DF2 single point on a slab in our DFT code, with a search for lower electronic states (168 atoms): 192 s on 16 vCPUs (AMD EPYC).", "searches for saddles and their ends with a learned potential, and not DFT (197 atoms): 74 s on one shared H100.", "rev-vdW-DF2 search for a saddle and its ends in our DFT code, with the learned potential PET-MAD choosing the steps (197 atoms): 3,453 s on 16 vCPUs (AMD EPYC).", "rev-vdW-DF2 force constants of an adsorbate by finite differences in our DFT code, 5 runs (197 atoms): 3,794 to 4,946 s each on 16 vCPUs (AMD EPYC, Intel Xeon)."]}